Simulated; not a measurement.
{"formula": "CoIr5Ga6", "space_group": "Cmmm", "property": "plasma frequency and Fermi velocity", "method": {"name": "r²SCAN", "program": "The DFT code and BoltzTraP2 26.3.1", "known_error": "In our tests on 28 metals, its plasma frequencies missed the measured ones by 13% in the median and were mostly too high, most of all in the magnets Fe and FeSn, at 1.7 and 2.6 times the measured."}, "notes": ["BoltzTraP2 interpolated the bands from 1463 irreducible k-points. The sums over the Fermi surface are at 300 K, without spin–orbit coupling. The plasma frequency is Drude's, unscreened. All electrons are taken to have one mean free path λ, which isn't calculated. Correlations that make electrons heavier are left out.", "These are the figures of the magnetic order that is given, and can change much with that order.", "The remaining notes are on the crystal's structure and ground state.", "r²SCAN puts the magnetic metals Cr, Fe and Co too low in energy beside many of their compounds, so one that has been made can seem unstable, most of all where that element is among its competing phases.", "r²SCAN can give a metal moments that are too large, or that the real one lacks, and can choose the wrong order."], "caution": "The crystal's structure or ground state is in some doubt; see the notes after the results.", "structure": {"cell": {"a": 4.265, "b": 12.803, "c": 5.97}, "sites": [["Co", "2a", 0, 0, 0], ["Ir", "2d", 0, 0, 0.5], ["Ir", "4i", 0, 0.3338, 0], ["Ir", "4j", 0, 0.3321, 0.5], ["Ga", "4l", 0, 0.5, 0.2411], ["Ga", "8n", 0, 0.163, 0.2445]], "relaxed_in": "r²SCAN", "starting_structure": "a calculated one from the Alexandria database"}, "values": {"plasma_frequency_eV": 4.51, "rms_fermi_velocity_1e5_m_per_s": 6.59, "resistivity_times_mean_free_path_1e-16_ohm_m2": 18.2, "lowest_plasma_frequency_eV": 4.31, "highest_plasma_frequency_eV": 4.86, "resistivity_times_mean_free_path_along_best_axis_1e-16_ohm_m2": 15.4, "resistivity_times_mean_free_path_along_worst_axis_1e-16_ohm_m2": 20.4, "spin_polarisation_of_current_percent": -8}, "ground_state": {"method": "r²SCAN", "program": "dft", "energy_above_hull_meV_per_atom": 25, "magnetic_order": "ferromagnetic", "kind_of_order_is_decided_in_this_method": false}, "notes_on_the_results": {"notes": ["The plasma frequency is 4.86 eV along a, 4.35 along c and 4.31 along b, with a root mean square of 4.51.", "The resistivity times λ is 15.4 × 10⁻¹⁶ Ω m² along a, 19.7 along c and 20.4 along b, with a harmonic mean of 18.2.", "The mean plasma frequency is 3.06 eV for the majority spin and 3.32 eV for the minority spin, which add in squares. In these sums the two spins have 0.16 and 0.09 states per eV and atom, with root-mean-square velocities of 5.58 and 8.06 × 10⁵ m/s. With one relaxation time, the current's spin polarisation is 8%, in favour of the minority spin.", "The remaining notes are on the crystal's structure and ground state.", "The magnetic order is undecided, since the lowest states are too close to rank with confidence."]}, "run_times": {"this_property": ["r²SCAN single point with band energies, 9 runs (12 atoms, 560 k-points, spin-polarised): from 25 s (bands at 88 k-points) to 56 s (bands at 320 k-points) on 16 vCPUs (AMD EPYC), summing to 6.1 min.", "BoltzTraP2, band interpolation and Boltzmann transport, 4 runs (12 atoms, 12 bands): from 13 s (88 irreducible k-points) to 23 s (1,463 irreducible k-points) on 4 vCPUs (AMD EPYC), summing to 70 s.", "Together these used 1.7 vCPU-hours."]}}